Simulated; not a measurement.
{"formula": "CsBeCrS3", "space_group": "Cmcm", "property": "magnetic ground state among collinear orders", "method": {"name": "r²SCAN", "program": "dft", "known_error": "On insulators without a U in our tests, it told rightly whether a magnet has a net moment or is an antiferromagnet in 124 of 135, missed measured ordered moments by 0.4 μB on average, and gave an order to 9 of 22 that really have none. Its competing phases and elements may have used any of our builds. Put on one zero, their energies agreed within 0.13 meV per atom in nine of ten, but about one magnetic run in fifty ended in another state."}, "notes": ["The moments are spins alone, and a site's is that within a sphere whose radius is about 0.4 of its atom's shortest bond.", "A label such as S2 counts that element's sites, in the structure's order."], "caution": "Some of these results are doubtful; see the notes after them.", "structure": {"cell": {"a": 3.611, "b": 15.368, "c": 9.458}, "sites": [["Cs", "4c", 0, 0.2594, 0.25], ["Be", "4c", 0, 0.5333, 0.25], ["Cr", "4a", 0, 0, 0], ["S", "4c", 0, 0.9531, 0.25], ["S", "8f", 0, 0.3997, 0.5593]], "relaxed_in": "r²SCAN", "starting_structure": "a calculated one from the Open Quantum Materials Database"}, "values": {"magnetic_order": "antiferromagnetic", "kind_of_order_is_decided_in_this_method": true, "net_moment_μB_per_formula_unit": 0.0, "site_moments_μB": {"Cr": [2.8, -2.8], "S2": [0.04, -0.04]}, "list_of_orders": [{"order": "spins opposed in none of the Cr–Cr pairs at 3.61 Å, all at 4.73 Å and all at 7.89 Å", "energy_meV_per_magnetic_atom": -7.0}, {"order": "the ground state's order (spins opposed in none of the Cr–Cr pairs at 3.61 Å, all at 4.73 Å and none at 7.89 Å)", "energy_meV_per_magnetic_atom": -6.9}, {"order": "spins opposed in none of the Cr–Cr pairs at 3.61 Å, half at 4.73 Å and none at 7.89 Å", "energy_meV_per_magnetic_atom": -1.7}, {"order": "spins opposed in none of the Cr–Cr pairs at 3.61 Å, half at 4.73 Å and all at 7.89 Å", "energy_meV_per_magnetic_atom": -1.6}, {"order": "parallel spins", "energy_meV_per_magnetic_atom": 0}]}, "ground_state": {"method": "r²SCAN", "program": "dft", "energy_above_hull_meV_per_atom": 0}, "notes_on_the_results": {"notes": ["By their coarse meshes of k-points, the list's energies can be several meV off.", "Spins are parallel out to 3.61 Å, and opposed in all of the Cr–Cr pairs at 4.73 Å and in all at 5.95 Å. The spins form alternating (001) layers, 4.7 Å apart. The pairs that S bridges at over 140° are Cr–S–Cr at 4.73 Å (146°), all opposed.", "This is the lowest state found from 11 collinear starts. The list's distances and energies, per Cr, are from rougher runs with fewer k-points, on the structure relaxed from parallel spins. With the full k-points, and relaxed only where that promised a gain, this state lies 6.9 meV per Cr below parallel spins. Relaxing this order promised next to no gain, so its structure is the one to which the parallel start relaxed. The list leaves out further states, from +0.3 up.", "Without a U, the gap in r²SCAN of a compound with moments on an open d shell can be several times too narrow."]}}